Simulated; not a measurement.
{"formula": "BiIn3S4", "space_group": "Cc", "property": "Bader charges", "method": {"name": "r²SCAN+rVV10, with Bader's analysis of the density", "program": "our DFT code", "known_error": "In our tests on over 100 crystals, our DFT code's and VASP's mean charges of an element differed by 0.01 e in the median, and by about 0.3 e at most, in perchlorates, where our DFT code's match a calculation with all the electrons."}, "notes": ["Sites are numbered by element in the order of the structure's list, and are given only where an element's atoms differ by 0.05 e or more.", "A Bader charge is not an oxidation state: in a salt it's usually smaller, and in an alloy it also counts how the atoms share the space.", "Our own script averages the atoms' charges, and gives any maximum of the density on a bond between two like atoms of a non-metal or metalloid to those atoms.", "The values leave out spin–orbit coupling.", "The remaining notes are on the crystal's structure and ground state.", "The ground state's two gaps alone don't show whether spin–orbit coupling has inverted the bands.", "Without spin–orbit coupling, the gap in r²SCAN+rVV10 of a compound of Pb, Bi or Po can be far wider than the real one, as it is in PbTe and Bi₂Te₃.", "With spin–orbit coupling a gap in r²SCAN+rVV10 is usually too narrow, unless the bands are inverted, so it needn't be nearer the real one than the gap without."], "values": {"mean_charges_e": {"Bi": 0.49, "In": 1.1, "S": -0.95}, "charges_of_unlike_sites_e": {"In1": 0.93, "In2": 1.37, "In3": 1.0, "S1": -0.96, "S2": -0.96, "S3": -1.0, "S4": -0.88}, "mean_basin_volumes_Å3": {"Bi": 31.2, "In": 20.1, "S": 27.9}}, "structure": {"cell": {"a": 13.401, "b": 7.148, "c": 8.696, "beta": 102.54}, "sites": [["Bi", "4a", 0, 0.0901, 0], ["In", "4a", 0.0297, 0.3911, 0.7802], ["In", "4a", 0.278, 0.0822, 0.6333], ["In", "4a", 0.3022, 0.3843, 0.287], ["S", "4a", 0.1734, 0.3974, 0.6315], ["S", "4a", 0.1995, 0.0974, 0.3321], ["S", "4a", 0.3701, 0.2204, 0.0705], ["S", "4a", 0.453, 0.2276, 0.7365]], "relaxed_in": "r²SCAN+rVV10", "starting_structure": "a calculated one from the Alexandria database"}, "ground_state": {"method": "r²SCAN+rVV10", "program": "our DFT code", "energy_above_hull_meV_per_atom": 118, "magnetic_order": "none"}, "run_times": {"this_property": ["Our DFT code, r²SCAN+rVV10 single point with Bader charges (16 atoms, 120 k-points): 21 s on 16 vCPUs (AMD EPYC)."]}}